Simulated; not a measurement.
{"formula": "Ca6Al7O16", "space_group": "I-43d", "property": "core-level shift in X-ray photoemission", "of": {"line": "Al 2p", "reference": "aluminium, in space group 225"}, "method": {"name": "r²SCAN without spin–orbit coupling, with a core electron lifted to the Fermi level on one atom in a supercell of 58 atoms, and the valence electrons relaxed (ΔSCF). Our own script subtracts the reference crystal's result", "program": "VASP 6.6.1", "known_error": "In our tests on 43 lines of metals it missed the measured shifts by 0.3 eV on average, and Pd's and Pt's in intermetallics were about 0.6 too high."}, "notes": ["Where Al is bonded to oxygen or fluorine, as here, its line is less sure than usual. In our tests on oxides, a second code's shifts differed from VASP's by 0.3 to 0.5 eV.", "The sites of Al are numbered as the structure lists them, and a value without a site is the mean over its atoms.", "A positive shift is a higher binding energy than the reference's. The initial-state part is from the level's depth in the ground state, and the screening part is positive where the hole is screened less well than in the reference. Satellites, vibrations and surfaces are left out.", "The level's depth is from the crystal's own cell, and the screening part from two runs of the supercell with the same settings, with the hole and without. There the hole's atom is a species of its own, and the others may have softer PAW files.", "The reference was calculated at its measured structure."], "structure": {"cell": {"a": 11.996}, "sites": [["Ca", "24d", 0.1119, 0, 0.25], ["Al", "12a", 0.375, 0, 0.25], ["Al", "16c", 0.233, 0.233, 0.233], ["O", "16c", 0.0661, 0.0661, 0.0661], ["O", "48e", 0.0353, 0.0558, 0.65]], "relaxed_in": "r²SCAN", "starting_structure": "a calculated one from the Materials Project"}, "values": {"binding_energy_from_the_fermi_level_eV": 75.02, "binding_energy_shift_eV": 2.32, "initial_state_part_eV": 0.53, "screening_part_eV": 1.79, "binding_energy_from_the_fermi_level_by_site_eV": {"Al1": 75.08, "Al2": 74.98}, "binding_energy_shift_by_site_eV": {"Al1": 2.38, "Al2": 2.28}, "initial_state_part_by_site_eV": {"Al1": 0.52, "Al2": 0.55}, "screening_part_by_site_eV": {"Al1": 1.87, "Al2": 1.73}, "counted_from": "the Fermi level", "reference_counted_from": "the Fermi level"}, "ground_state": {"method": "r²SCAN", "program": "our DFT code", "energy_above_hull_meV_per_atom": 0, "magnetic_order": "none"}, "notes_on_the_results": {"notes": ["The remaining notes are on the crystal's structure and ground state.", "The ground state's Fermi level lies about 0.9 eV above a gap of about 4.0 eV, with 2 electrons between them for every 58 atoms."]}, "run_times": {"this_property": ["VASP, r²SCAN ground state with its core levels, 2 runs: 12 s (1 atom, 23×23×23 k-mesh) and 14 min (58 atoms, 5×5×5 k-mesh) on 16 vCPUs (AMD EPYC).", "VASP, r²SCAN ΔSCF core-level binding energy from a ground state and a core-hole run, 3 runs: from 77 s (27 atoms, 4×4×4 k-mesh) to 6.5 min (58 atoms, 3×3×3 k-mesh) on 16 vCPUs (AMD EPYC), summing to 12 min.", "Together these used 7.1 vCPU-hours.", "Its runs, timed or not, include those on its reference."]}}